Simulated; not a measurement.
{"material": "amorphous SiO₂/largely crystalline HfO₂ with an oxide layer of 75% Be and 25% Y", "family": "dipole layers between amorphous silica and largely crystalline hafnia", "design": {"dopant": "Be", "codopant": "Y", "share": 25}, "added_cations_1e14_per_cm2": {"Be": 5.44, "Y": 1.81}, "method": "Learned potentials made this structure. NEP89 quenched the two films, and PET-MAD relaxed them, and then, with every mass set to 25 u, melted the middle of the stack at 5000 K, held it at 3200 K for 4.5 ps, cooled it to 1400 K in 9 ps and then to 100 K, and relaxed it. r²SCAN at 500 eV (PAW, Γ point, dipole correction) then relaxed it for up to 12 steps, towards 0.12 eV/Å. Atoms tagged 0 stayed where the potentials put them, and those tagged 2 moved as one body. The undoped stacks' and crystalline oxides' values were calculated beforehand in the DFT code, with the same PAW files. A threshold shift is the vacuum step of a blank, which is the same stack with a layer of HfO₂, less this stack's.", "check_against_measurements": "This method missed its check: for six elements, differences between mean shifts were 0.32 V off, where 0.25 was allowed and predicting no change gives 0.44. That supports a large change's direction, and not its size. The other quantities are unchecked. No measured shift was compared for Be. Measured with Y alone, in other stacks: −0.14 V for 0.1 nm of its oxide, and −0.22 V for 0.7 nm (Zheng et al., IEEE Transactions on Electron Devices, 2022).", "limits": "There is no silicon channel, gate metal or fixed charge, and the layer was put at the interface by hand. The potentials have no explicit long-range electrostatics. PET-MAD's energies favour large dipoles more than r²SCAN's do, so it probably exaggerates differences between layers. The slab's free faces can set its gap. The melt's height is fixed by an assumed volume for each oxide, which the added thickness mostly repeats.", "note": "This is one small glass. Its step scatters from glass to glass by 0.6 to 1.2 V, depending on the layer, so only the mean of many is a prediction. A state's shares are as the DFT code divides it among the atoms, and another division would give other shares.", "zero_of_the_shifts": "The blank only adds HfO₂ to HfO₂, which should shift nothing, yet its vacuum step lies 0.26 ± 0.05 V from that of the stack with no layer, for an unknown cause. So the zero of these shifts is unsure by about that much, and those from the blank were mostly more negative than the measured ones. This layer's mean shift is negative from the blank and positive from the stack with no layer, so the calculation doesn't show which way it moves a threshold.", "threshold_shift_of_all_cells_V": {"mean": -0.084, "standard_error": 0.073, "cells": 128, "mean_from_the_stack_with_no_layer": 0.18}, "r2SCAN": {"vacuum_step_hafnia_less_silica_eV": -1.407, "slab_gap_eV": 4.25, "highest_filled_state_shares": {"O": 0.94, "Si": 0.04, "Hf": 0.01, "Be": 0.0, "Y": 0.01}, "lowest_empty_state_shares": {"O": 0.39, "Si": 0.0, "Hf": 0.6, "Be": 0.0, "Y": 0.0}, "threshold_shift_V": 0.38, "largest_force_left_eV_per_angstrom": 0.627, "dopants": {"Be": {"effective_coordination_number": 2.96, "oxygen_bond_angstrom": 1.553, "share_of_its_oxygens_on_Si": 0.61, "share_of_its_oxygens_on_Hf": 0.44}, "Y": {"effective_coordination_number": 5.22, "oxygen_bond_angstrom": 2.251, "share_of_its_oxygens_on_Si": 0.67, "share_of_its_oxygens_on_Hf": 0.42}}, "Si_O_Si_bridges": 40, "oxygens_on_one_Si": 16, "O_O_bonds": 0}, "structure_from_the_learned_potentials": {"cell_angstrom": [10.5, 10.5, 28.0], "elements": "O Si O Si O O O O O O Si O Si O O O O Si O Si O O O Si O O Si O O O O Si Si Si O O Si O Si O O O O O O O Si Si Si O Si O Si Si O Si O O O O Si O Si Si O O O O O O Si O O Hf O O O O O O O Hf O O Hf O O Hf Hf Hf Hf O O O O O Hf O O O O O Hf O Hf Hf Hf O Hf O Hf Hf O O O Hf O Hf Hf O O O O Hf O O O O O O Hf O O Hf O O Hf O O Hf Hf O O O Be O O Be Y O O Be O Be O O Be Be Y O O", "tags": "10001100010110110101101110011001111100011100111000100111100001000000010011211212221112221112221121211221212112211211211221221222211222112112221111111111111111111", "positions_angstrom": [[1.612, 3.398, 10.098], [8.499, 0.38, 6.448], [6.005, 5.307, 8.04], [9.253, 5.872, 6.983], [5.718, 1.867, 11.849], [6.758, 3.633, 10.095], [2.183, 1.842, 8.228], [8.112, 10.235, 7.891], [0.698, 2.908, 6.308], [6.28, 9.145, 9.584], [9.8, 2.844, 7.155], [10.267, 8.248, 10.155], [1.023, 2.067, 9.314], [5.594, 0.103, 7.421], [9.719, 7.91, 16.766], [8.239, 2.234, 11.754], [1.512, 9.627, 7.897], [6.316, 7.957, 10.73], [10.091, 1.973, 8.492], [9.24, 6.945, 9.895], [4.209, 3.981, 9.507], [7.318, 10.379, 5.436], [6.826, 1.13, 9.605], [3.028, 4.056, 10.574], [6.155, 8.392, 12.285], [7.854, 5.862, 6.15], [1.434, 7.113, 6.134], [1.04, 1.631, 12.816], [2.485, 8.089, 9.984], [1.994, 0.681, 5.868], [9.397, 4.352, 7.521], [0.808, 3.073, 13.584], [1.64, 0.598, 11.766], [4.228, 1.814, 12.395], [1.077, 4.435, 12.679], [5.051, 7.004, 10.412], [5.011, 2.874, 6.233], [5.503, 6.865, 5.932], [4.252, 7.87, 5.94], [8.03, 6.809, 15.062], [0.985, 7.077, 12.198], [0.954, 0.848, 10.336], [9.069, 6.907, 8.246], [4.816, 9.271, 5.224], [7.772, 7.232, 10.518], [2.89, 5.585, 11.064], [6.727, 5.844, 15.253], [2.5, 8.381, 8.289], [2.096, 2.129, 6.624], [8.59, 2.023, 6.425], [1.076, 8.247, 11.077], [5.71, 4.23, 5.652], [5.738, 3.947, 8.916], [9.51, 6.629, 15.694], [7.207, 4.313, 15.035], [6.979, 2.162, 10.818], [3.266, 0.734, 11.684], [1.685, 7.072, 7.753], [0.053, 6.23, 6.015], [9.991, 10.393, 6.142], [1.025, 9.971, 6.367], [9.97, 5.697, 10.6], [6.66, 10.376, 8.603], [6.28, 5.552, 6.439], [3.852, 8.416, 7.407], [5.303, 1.534, 5.351], [3.381, 3.003, 6.199], [5.571, 2.79, 7.777], [1.128, 8.597, 5.539], [4.194, 1.645, 14.01], [5.718, 0.02, 5.798], [2.946, 6.941, 5.448], [0.966, 2.521, 18.51], [8.07, 9.304, 17.47], [6.408, 9.236, 20.956], [3.12, 3.455, 18.237], [3.579, 3.301, 11.979], [6.406, 3.99, 20.957], [2.057, 3.175, 14.628], [8.159, 3.664, 22.768], [8.158, 8.915, 22.769], [4.656, 5.104, 21.25], [3.51, 6.342, 16.929], [1.071, 7.733, 18.627], [9.749, 1.534, 18.424], [9.907, 9.238, 20.952], [1.165, 1.221, 22.715], [8.157, 10.353, 21.242], [4.52, 4.475, 17.267], [2.861, 1.387, 18.427], [7.939, 3.972, 17.419], [9.91, 1.263, 20.761], [4.659, 1.221, 22.715], [2.904, 3.991, 20.958], [6.853, 0.864, 14.495], [9.834, 10.43, 17.108], [4.658, 10.352, 21.243], [4.614, 0.653, 19.084], [1.155, 3.662, 22.776], [9.459, 5.453, 16.861], [9.9, 3.089, 14.248], [6.407, 6.514, 20.766], [2.907, 7.768, 22.347], [4.871, 8.105, 19.205], [2.907, 2.515, 22.342], [3.437, 7.952, 15.615], [9.908, 2.517, 22.343], [4.879, 9.069, 14.679], [0.982, 9.187, 17.23], [1.153, 8.915, 22.77], [1.157, 5.102, 21.25], [9.893, 6.531, 18.661], [6.553, 0.273, 17.056], [2.91, 1.268, 20.755], [8.102, 0.096, 19.085], [3.214, 7.243, 18.78], [4.653, 3.662, 22.771], [6.411, 6.946, 18.662], [5.304, 0.405, 15.421], [9.91, 3.987, 20.956], [8.15, 1.225, 22.713], [9.08, 2.533, 16.803], [1.163, 6.474, 22.719], [1.156, 10.354, 21.242], [8.298, 7.898, 18.938], [2.912, 6.518, 20.763], [2.906, 9.242, 20.96], [9.907, 6.513, 20.766], [8.159, 6.473, 22.721], [3.573, 1.368, 16.462], [6.462, 1.425, 18.701], [6.406, 1.264, 20.757], [4.658, 8.911, 22.769], [6.408, 7.765, 22.347], [6.019, 3.096, 17.613], [8.121, 2.675, 19.046], [9.908, 7.77, 22.345], [4.716, 5.539, 19.082], [1.635, 8.793, 15.366], [6.405, 2.516, 22.34], [8.159, 5.103, 21.248], [4.658, 6.471, 22.725], [1.02, 5.179, 19.086], [6.554, 8.156, 17.061], [3.362, 2.493, 15.231], [5.531, 6.556, 14.404], [0.142, 6.538, 14.631], [1.631, 3.877, 18.568], [7.958, 2.562, 13.866], [4.212, 3.927, 15.4], [6.364, 5.629, 16.904], [5.675, 8.025, 13.65], [2.735, 6.867, 14.089], [3.611, 6.829, 10.514], [1.339, 0.051, 18.826], [1.336, 9.531, 12.017], [0.452, 5.576, 11.762], [1.233, 7.202, 13.821], [3.216, 4.862, 13.654], [8.118, 5.332, 19.054], [3.064, 8.876, 17.431]]}, "structure_after_r2SCAN": {"cell_angstrom": [10.5, 10.5, 28.0], "elements": "O Si O Si O O O O O O Si O Si O O O O Si O Si O O O Si O O Si O O O O Si Si Si O O Si O Si O O O O O O O Si Si Si O Si O Si Si O Si O O O O Si O Si Si O O O O O O Si O O Hf O O O O O O O Hf O O Hf O O Hf Hf Hf Hf O O O O O Hf O O O O O Hf O Hf Hf Hf O Hf O Hf Hf O O O Hf O Hf Hf O O O O Hf O O O O O O Hf O O Hf O O Hf O O Hf Hf O O O Be O O Be Y O O Be O Be O O Be Be Y O O", "tags": "10001100010110110101101110011001111100011100111000100111100001000000010011211212221112221112221121211221212112211211211221221222211222112112221111111111111111111", "positions_angstrom": [[1.566, 3.483, 10.001], [8.499, 0.38, 6.448], [6.005, 5.307, 8.04], [9.253, 5.872, 6.983], [5.55, 1.83, 11.683], [6.755, 3.603, 10.087], [2.183, 1.842, 8.228], [8.112, 10.235, 7.891], [0.698, 2.908, 6.308], [6.176, 9.12, 9.466], [9.8, 2.844, 7.155], [10.19, 8.277, 10.062], [1.016, 2.095, 9.298], [5.594, 0.103, 7.421], [9.365, 8.485, 16.464], [8.052, 2.318, 12.015], [1.512, 9.627, 7.897], [6.226, 8.015, 10.666], [10.091, 1.973, 8.492], [9.138, 6.98, 9.867], [4.195, 4.012, 9.469], [7.318, 10.379, 5.436], [6.938, 1.076, 9.672], [2.993, 4.089, 10.503], [5.979, 8.586, 12.15], [7.854, 5.862, 6.15], [1.434, 7.113, 6.134], [0.982, 1.661, 12.83], [2.456, 8.117, 9.965], [1.994, 0.681, 5.868], [9.397, 4.352, 7.521], [0.76, 3.157, 13.501], [1.562, 0.597, 11.8], [4.132, 1.874, 12.347], [0.929, 4.482, 12.539], [5.011, 6.996, 10.348], [5.011, 2.874, 6.233], [5.503, 6.865, 5.932], [4.252, 7.87, 5.94], [7.623, 7.291, 14.815], [0.886, 7.009, 11.948], [0.958, 0.904, 10.346], [9.069, 6.907, 8.246], [4.816, 9.271, 5.224], [7.703, 7.325, 10.516], [2.884, 5.614, 11.023], [6.418, 6.205, 14.982], [2.5, 8.381, 8.289], [2.096, 2.129, 6.624], [8.59, 2.023, 6.425], [1.0, 8.278, 10.96], [5.71, 4.23, 5.652], [5.738, 3.947, 8.916], [9.111, 7.183, 15.446], [7.042, 4.7, 14.969], [6.95, 2.156, 10.886], [3.184, 0.693, 11.792], [1.685, 7.072, 7.753], [0.053, 6.23, 6.015], [9.991, 10.393, 6.142], [1.025, 9.971, 6.367], [9.771, 5.66, 10.507], [6.66, 10.376, 8.603], [6.28, 5.552, 6.439], [3.852, 8.416, 7.407], [5.303, 1.534, 5.351], [3.381, 3.003, 6.199], [5.571, 2.79, 7.777], [1.128, 8.597, 5.539], [4.192, 1.874, 13.974], [5.718, 0.02, 5.798], [2.946, 6.941, 5.448], [0.546, 3.209, 18.108], [7.731, 9.976, 17.199], [6.076, 9.962, 20.709], [2.762, 4.062, 18.015], [3.454, 3.328, 11.914], [6.073, 4.716, 20.71], [2.049, 3.406, 14.455], [7.826, 4.39, 22.521], [7.826, 9.641, 22.522], [4.324, 5.83, 21.004], [3.072, 6.873, 16.711], [0.698, 8.404, 18.375], [9.396, 2.15, 18.166], [9.574, 9.964, 20.706], [0.832, 1.947, 22.469], [7.824, 11.078, 20.996], [4.151, 5.101, 17.068], [2.561, 2.011, 18.205], [7.565, 4.607, 17.207], [9.578, 1.989, 20.514], [4.326, 1.947, 22.468], [2.572, 4.717, 20.711], [6.745, 0.807, 14.479], [9.494, 11.044, 16.837], [4.326, 11.077, 20.996], [4.303, 1.306, 18.909], [0.823, 4.387, 22.529], [9.121, 6.027, 16.642], [9.913, 3.133, 14.288], [6.075, 7.24, 20.519], [2.574, 8.493, 22.1], [4.521, 8.748, 18.916], [2.574, 3.24, 22.096], [2.894, 8.417, 15.33], [9.575, 3.243, 22.097], [4.491, 9.258, 14.398], [0.636, 9.829, 16.962], [0.82, 9.64, 22.523], [0.825, 5.828, 21.003], [9.542, 7.183, 18.404], [6.186, 0.896, 16.969], [2.577, 1.994, 20.508], [7.806, 0.77, 18.852], [2.852, 7.874, 18.521], [4.32, 4.388, 22.524], [6.06, 7.626, 18.383], [5.093, 0.507, 15.308], [9.578, 4.712, 20.71], [7.818, 1.95, 22.466], [8.364, 2.919, 16.493], [0.831, 7.2, 22.472], [0.824, 11.08, 20.995], [7.943, 8.58, 18.639], [2.579, 7.243, 20.516], [2.573, 9.968, 20.714], [9.574, 7.239, 20.519], [7.827, 7.199, 22.474], [3.39, 1.773, 16.353], [6.146, 2.118, 18.5], [6.073, 1.99, 20.51], [4.326, 9.637, 22.522], [6.076, 8.491, 22.101], [5.663, 3.821, 17.581], [7.885, 3.381, 18.842], [9.575, 8.496, 22.098], [4.381, 6.204, 18.842], [1.235, 9.406, 15.117], [6.073, 3.242, 22.094], [7.827, 5.829, 21.001], [4.325, 7.197, 22.478], [0.711, 5.853, 18.825], [6.176, 8.854, 16.742], [3.339, 2.815, 15.125], [5.21, 6.686, 14.01], [-0.329, 6.966, 14.33], [1.263, 4.523, 18.293], [7.908, 2.676, 14.203], [4.117, 4.295, 15.257], [6.01, 6.227, 16.632], [5.342, 8.225, 13.444], [2.321, 7.013, 14.028], [3.574, 6.857, 10.456], [0.997, 0.722, 18.569], [1.228, 9.514, 11.97], [0.294, 5.524, 11.587], [0.893, 7.146, 13.502], [3.164, 5.112, 13.464], [7.76, 6.037, 18.821], [2.718, 9.431, 17.144]]}, "run_times": ["melt and quench of 2 cells with the learned potential PET-MAD, 64 runs (161 atoms): 2,073 to 7,025 s each on 4 vCPUs (AMD EPYC, Intel Xeon).", "r²SCAN relaxation, 128 runs (161 atoms): 112 to 794 s each on 16 vCPUs (AMD EPYC, Intel Xeon).", "HSE06 single point, 4 runs (161 atoms): 350 to 705 s each on 16 vCPUs (AMD EPYC, Intel Xeon)."]}